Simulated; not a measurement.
{"formula": "HoNiAl2", "space_group": "Cmcm", "property": "surface energy and work function", "of": {"face": "(0 0 1)", "termination": "Al, with HoNi at 1.33 Å beneath it as cut"}, "method": {"name": "r²SCAN on a slab", "program": "our DFT code", "known_error": "In our r²SCAN tests, work functions were 0.2 eV too low on average and up to 0.7 (37 faces of 16 crystals), and five elements' mean surface energies within 21% of measurement; compounds' are untested."}, "notes": ["The slab has no spin, so any moment that Ni would take up at the face is left out.", "The surface stress is rough: in our test on one face of a metal, it went from 0.8 to 1.9 N/m with the mesh and the thickness.", "The cut breaks 19.6 Ho–Al (3.06 Å), 9.8 Al–Al (2.83 Å), 9.8 Ni–Al (2.44 Å) and 4.9 Ho–Ho (3.63 Å) bonds per nm², for the two new faces together.", "The slab is bare and stoichiometric. A learned potential (PET-OMat) chose its cut and starting positions, from which r²SCAN relaxed it. A reconstruction may have been missed, and no other thickness was tried.", "The remaining notes are on the crystal's structure and ground state.", "Ho is calculated as trivalent, with its 4f electrons held in the core, so their moment and levels are left out. Its PAW file is pslibrary's, regenerated with an added f projector that was set by agreement with VASP."], "structure": {"cell": {"a": 4.022, "b": 10.138, "c": 6.823}, "sites": [["Ho", "4c", 0, 0.0605, 0.25], ["Ni", "4c", 0, 0.7844, 0.25], ["Al", "8f", 0, 0.3413, 0.0549]], "relaxed_in": "r²SCAN", "starting_structure": "a calculated one from the Materials Project", "slab": {"atoms": 16, "thickness_A": 13.6, "surface_cell": {"a": 4.02, "b": 5.45, "gamma": 68.4}}}, "values": {"surface_energy_J_per_m2": 1.89, "work_function_eV": 4.06, "tensile_surface_stress_averaged_over_directions_N_per_m": 1.2, "outer_atoms_move_out_from_slab_middle_A": {"Al": -0.11}}, "ground_state": {"method": "r²SCAN", "program": "our DFT code", "energy_above_hull_meV_per_atom": 0, "magnetic_order_without_4f_moments": "none"}, "run_times": {"this_property": ["The learned potential PET-OMat, first guess at the structure, which DFT may not use (8 atoms): 6 s on 4 vCPUs (AMD EPYC).", "The learned potential PET-OMat, screening and relaxations of candidate slabs, 3 runs (at most 112 atoms): from 30 s (1 face) to 2.2 min (14 faces) on 16 vCPUs, summing to 3.3 min.", "Our DFT code, r²SCAN relaxation in a fixed cell, 3 runs (cell with vacuum): from 16 s (16 atoms, 81 k-points, 4 steps) to 68 s (48 atoms, 24 k-points, 6 steps) on 16 vCPUs (AMD EPYC), summing to 1.9 min.", "Our DFT code, r²SCAN single point, 6 runs: from 17 s (8 atoms, 1,960 k-points) to 49 s (48 atoms, 48 k-points, cell with vacuum) on 16 vCPUs (AMD EPYC), summing to 3.4 min.", "Together these used 2.3 vCPU-hours.", "These runs were for 3 cuts of its faces together."]}}